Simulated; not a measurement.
{"formula": "Cd3AsI3", "space_group": "Pm", "property": "orbital make-up of the electronic states", "method": {"name": "r²SCAN+rVV10, with Löwdin's projections of the states", "program": "our DFT code", "known_error": "In our tests on 61 crystals, our DFT code and VASP agreed within 0.05 eV on a centre and 1 point on a share nine times in ten, but another choice of orbitals often changes a share by 10 to 60% of itself, and typically moves a centre by 0.1 eV, or by 0.3 for an early metal's d and 0.7 for a metal's p."}, "notes": ["Our DFT code projects the states on free atoms' orbitals, made orthogonal by Löwdin's method, and our own script averages over energy, so counts and shares are approximate.", "A shell's centre is the mean energy of the middle 80% of its filled states, over all its element's atoms, and its marks are the means around their 10% and 90% points. Its count includes its share of the bonds, so a formally empty shell has one too.", "In our tests against measurement (in arXiv:1505.05245 and arXiv:2007.11150), r²SCAN put the d states of Zn and Cd 1.6 to 3.2 eV too high.", "Energies are from the valence-band top, and states are counted down to −17 eV. A shell may have gaps between its marks, so its centre is a mean and needn't be a level. Weight in a distant band can pull a mark far out, and the centre too.", "The shares of the highest filled and the lowest empty state are means over any states that are degenerate with them. Those within 0.3 eV can differ, since a flatter band nearby can outweigh that state.", "These states are calculated without spin–orbit coupling, which would split I 5p.", "The remaining notes are on the crystal's structure and ground state.", "The gap in r²SCAN+rVV10 is typically 20 to 30% too narrow, by our tests."], "caution": "Some of these results are doubtful; see the notes after them.", "structure": {"cell": {"a": 7.355, "b": 4.53, "c": 7.696, "beta": 90.32}, "sites": [["Cd", "1a", 0, 0, 0], ["Cd", "1a", 0.4744, 0, 0.7452], ["Cd", "1b", 0.0367, 0.5, 0.5704], ["As", "1a", 0.1307, 0, 0.6947], ["I", "1a", 0.6283, 0, 0.0808], ["I", "1b", 0.1459, 0.5, 0.2007], ["I", "1b", 0.632, 0.5, 0.5522]], "relaxed_in": "r²SCAN+rVV10", "starting_structure": "a calculated one from the Materials Project"}, "values": {"filled_shells": {"Cd 4d": {"electrons_per_atom": 10.0, "centre_eV": -8.28, "lower_mark_eV": -8.5, "upper_mark_eV": -7.9}, "As 4s": {"electrons_per_atom": 1.8, "centre_eV": -10.03, "lower_mark_eV": -10.8, "upper_mark_eV": -6.1}, "As 4p": {"electrons_per_atom": 4.6, "centre_eV": -1.49, "lower_mark_eV": -4.7, "upper_mark_eV": -0.5}, "I 5p": {"electrons_per_atom": 5.6, "centre_eV": -2.44, "lower_mark_eV": -4.2, "upper_mark_eV": -1.2}}, "shares_within_0.3_eV_of_the_valence_band_top_percent": {"As 4p": 76, "I 5p": 13, "Cd 4d": 4, "the rest": 6}, "shares_within_0.3_eV_of_the_conduction_band_bottom_percent": {"As 4s": 13, "I 5p": 12, "As 4p": 3, "the rest": 71}, "shares_of_the_highest_filled_state_percent": {"As 4p": 82, "I 5p": 10, "Cd 4d": 5, "the rest": 4}, "shares_of_the_lowest_empty_state_percent": {"As 4s": 15, "I 5p": 9, "the rest": 75}}, "ground_state": {"method": "r²SCAN+rVV10", "program": "our DFT code", "energy_above_hull_meV_per_atom": 15, "magnetic_order": "none"}, "notes_on_the_results": {"notes": ["The rest of the states lies in shells that aren't named, such as most elements' outer s, or in no orbital, as between the atoms. At the conduction-band bottom it is so large that the named shells are a poor description. Most metals' empty p shells aren't projected on, so their neighbours' counts and shares take in part of that weight."]}, "run_times": {"this_property": ["Our DFT code, r²SCAN+rVV10 single point with density of states (7 atoms, 96 k-points, 768-point k-mesh for the density of states): 57 s on 16 vCPUs (Intel Xeon)."]}}